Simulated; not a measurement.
{"formula": "SrSnO3", "space_group": "Imma", "property": "Seebeck coefficient against doping and temperature", "of": {"carriers": "holes"}, "method": {"name": "Boltzmann equation at a constant relaxation time, on HSE06's bands with spin–orbit coupling, as our own script fitted them to its levels and r²SCAN's", "program": "The DFT code and BoltzTraP2 26.3.1", "known_error": "In our only tests with gaps over 1 eV in r²SCAN, on three oxides and TiCoSb, whose gaps reach 2.2 eV, it fell short of all 14 measured coefficients, typically by a third."}, "notes": ["BoltzTraP2 interpolated the bands from 285 k-points that symmetry leaves distinct, and misses further points near the edges by about 1 meV.", "Each mass is that of one parabolic band with as many holes and the same conductivity or Seebeck coefficient.", "The values without an axis are for grains of all orientations side by side.", "While one sign of carrier conducts, the coefficient depends on how the relaxation time changes with energy, and not on its length. The second set of values has scattering in proportion to the density of states, which in doped crystals missed measurements by more, nearly always falling short, and sometimes had the wrong sign.", "Doping only moves the Fermi level in the static crystal's bands, which is crude at 10²¹ per cm³. Phonon drag and polarons are left out, and whether the crystal can be so doped or so heated isn't calculated.", "The remaining notes are on the crystal's structure and ground state.", "The gap in r²SCAN is typically 20 to 30% too narrow, by our tests."], "caution": "Some of these results are doubtful; see the notes after them.", "structure": {"cell": {"a": 5.717, "b": 8.05, "c": 5.763}, "sites": [["Sr", "4e", 0, 0.25, 0.4927], ["Sn", "4a", 0, 0, 0], ["O", "4e", 0, 0.25, 0.9267], ["O", "8g", 0.25, 0.0402, 0.25]], "relaxed_in": "r²SCAN", "starting_structure": "a calculated one from the Materials Project"}, "values": {"net_doping_per_cm3": [1e+18, 1e+19, 1e+20, 1e+21], "seebeck_coefficient_microvolt_per_K": {"300 K": [699, 501, 306, 129], "600 K": [778, 580, 382, 188], "900 K": [821, 623, 424, 229]}, "seebeck_coefficient_with_scattering_by_density_of_states_microvolt_per_K": {"300 K": [622, 425, 238, 94], "600 K": [726, 528, 331, 146], "900 K": [772, 574, 376, 181]}, "seebeck_coefficient_by_axis_microvolt_per_K": {"a": {"300 K": [718, 519, 322, 131], "600 K": [777, 579, 381, 182], "900 K": [812, 614, 415, 217]}, "b": {"300 K": [671, 474, 282, 125], "600 K": [784, 586, 390, 206], "900 K": [847, 649, 451, 260]}, "c": {"300 K": [693, 495, 300, 128], "600 K": [776, 578, 380, 187], "900 K": [817, 619, 420, 224]}}, "conductivity_over_relaxation_time_1e18_per_ohm_m_s": {"300 K": [0.016, 0.16, 1.6, 16], "600 K": [0.014, 0.14, 1.4, 14], "900 K": [0.012, 0.12, 1.2, 11]}, "conductivity_over_relaxation_time_by_axis_1e18_per_ohm_m_s": {"a": {"300 K": [0.022, 0.22, 2.3, 24], "600 K": [0.021, 0.21, 2.1, 20], "900 K": [0.017, 0.17, 1.6, 15]}, "b": {"300 K": [0.011, 0.11, 1.0, 8.3], "600 K": [0.0084, 0.084, 0.83, 7.9], "900 K": [0.0075, 0.074, 0.74, 7.2]}, "c": {"300 K": [0.017, 0.17, 1.7, 15], "600 K": [0.014, 0.14, 1.4, 13], "900 K": [0.011, 0.11, 1.1, 11]}}, "fermi_level_below_the_valence_band_top_eV": {"300 K": [-0.14, -0.08, -0.02, 0.07], "600 K": [-0.34, -0.22, -0.1, 0.03], "900 K": [-0.57, -0.39, -0.21, -0.02]}, "conductivity_mass_in_electron_masses": {"300 K": [1.7, 1.7, 1.7, 1.8], "600 K": [1.9, 2.0, 2.0, 2.1], "900 K": [2.4, 2.4, 2.4, 2.5]}, "seebeck_mass_in_electron_masses": {"300 K": [4.9, 4.9, 5.0, 4.9], "600 K": [4.5, 4.5, 4.5, 4.3], "900 K": [4.2, 4.2, 4.2, 4.1]}, "highest_power_factor_over_relaxation_time_1e10_W_per_m_K2_s": {"300 K": 26, "600 K": 48, "900 K": 58}, "doping_at_that_power_factor_per_cm3": {"300 K": 8e+20, "600 K": 1e+21, "900 K": 1e+21}, "seebeck_coefficient_at_that_power_factor_microvolt_per_K": {"300 K": 148, "600 K": 188, "900 K": 229}, "gap_of_these_bands_eV": 3.48}, "ground_state": {"method": "r²SCAN", "program": "dft", "energy_above_hull_meV_per_atom": 0, "magnetic_order": "none"}, "notes_on_the_results": {"notes": ["The bands are r²SCAN's, corrected by a fit to HSE06's own levels at 56 k-points. Near the edges the fit misses a point that is left out of it by about 8 meV, on average.", "The bands have a gap of 3.48 eV, against a gap of 2.56 eV in r²SCAN with spin–orbit coupling.", "Within 0.3 eV of their top, the valence bands have maxima at the zone-boundary point k = (0.5, 0, 0.5) (2 valleys), at the zone-boundary point k = (0, 1, 0) (one valley, 0.02 eV lower) and at a point near k = (0.01, 0, 0.24) (2 valleys, 0.24 eV lower). Here k is in the reciprocal axes of the conventional cell. Valleys with a barrier of under 15 meV between them count as one.", "The highest power factor is sought among the dopings of 10¹⁷ to 10²¹ per cm³ that give the coefficient the carriers' own sign, and leave the Fermi level within 0.5 eV of the gap. At 600 and 900 K it is still rising at one of those limits."]}, "run_times": {"this_property": ["r²SCAN+SOC single point with band energies, 4 runs (10 atoms, 4×4×4 k-mesh): from 14 s (bands at 40 k-points) to 61 s (bands at 101 k-points) on 16 vCPUs, summing to 2.7 min.", "r²SCAN+SOC single point with band energies, 3 runs (10 atoms, 4×4×4 k-mesh): from 55 s (bands at 12 k-points) to 84 s (bands at 9 k-points) on 4 vCPUs (Intel Xeon), summing to 3.3 min.", "Gaussian-process model of a hybrid's correction to the bands, 3 runs: 3 to 4 s each on 4 vCPUs (AMD EPYC), summing to 10 s.", "HSE06+SOC single point with band energies, 2 runs (10 atoms, 3×3×3 k-mesh, light settings): 4.0 min (bands at 20 k-points) and 6.1 min (bands at 28 k-points) on 16 vCPUs.", "BoltzTraP2, band interpolation and Boltzmann transport (10 atoms, 11 bands, 285 irreducible k-points): 9 s on 4 vCPUs (AMD EPYC).", "BoltzTraP2, band interpolation and search for valleys (10 atoms, 11 bands, 285 irreducible k-points): 4 s on 4 vCPUs (AMD EPYC).", "Together these used 3.6 vCPU-hours."]}}